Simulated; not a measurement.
{"formula": "Na5NiO2S", "space_group": "P4/mmm", "property": "magnetic ground state among collinear orders", "method": {"name": "r²SCAN", "program": "dft", "known_error": "On insulators without a U in our tests, it told rightly whether a magnet has a net moment or is an antiferromagnet in 124 of 135, missed measured ordered moments by 0.4 μB on average, and gave an order to 9 of 22 that really have none. Its competing phases and elements may have used one too. Put on one zero, their energies agreed within 0.13 meV per atom in nine of ten, but about one magnetic run in fifty ended in another state."}, "notes": ["The moments are spins alone, and a site's is that within a sphere whose radius is about 0.4 of its atom's shortest bond."], "caution": "Some of these results are doubtful; see the notes after them.", "structure": {"cell": {"a": 4.539, "c": 8.017}, "sites": [["Na", "1a", 0, 0, 0], ["Na", "4i", 0, 0.5, 0.2447], ["Ni", "1b", 0, 0, 0.5], ["O", "2g", 0, 0, 0.2808], ["S", "1c", 0.5, 0.5, 0]], "relaxed_in": "r²SCAN", "starting_structure": "a measured one from the Crystallography Open Database"}, "values": {"magnetic_order": "antiferromagnetic", "kind_of_order_is_decided_in_this_method": true, "net_moment_μB_per_formula_unit": 0.0, "site_moments_μB": {"Ni": [0.84, -0.84], "O": [0.08, -0.08]}, "list_of_orders_from_another_structure_or_filling": [{"order": "the ground state's order (spins opposed in half of the Ni–Ni pairs at 4.54 Å and all at 8.00 Å)", "energy_meV_per_magnetic_atom": -230}, {"order": "spins opposed in half of the Ni–Ni pairs at 4.54 Å and none at 8.00 Å", "energy_meV_per_magnetic_atom": -230}, {"order": "parallel spins", "energy_meV_per_magnetic_atom": 0}, {"order": "spins opposed in none of the Ni–Ni pairs at 4.54 Å and all at 8.00 Å", "energy_meV_per_magnetic_atom": 3.2}, {"order": "spins opposed in all of the Ni–Ni pairs at 4.54 Å and none at 8.00 Å", "energy_meV_per_magnetic_atom": 4.3}]}, "ground_state": {"method": "r²SCAN", "program": "dft", "energy_above_hull_meV_per_atom": 19}, "notes_on_the_results": {"notes": ["By their coarse meshes of k-points, the list's energies can be several meV off.", "Spins are opposed in half of the Ni–Ni pairs at 4.54 Å and in all at 6.42 Å. The spins form alternating (101) layers, 3.9 Å apart.", "This is the lowest state found from seven collinear starts. The list's distances and energies, per Ni, are from rougher runs with fewer k-points, on the structure to which parallel spins first relaxed. With the two compared states relaxed and with the full k-points, this state lies 1.1 meV per Ni below parallel spins. The list leaves out further states, from +6.3 up. In the list, the states at 0, +3.2 and +4.3 are metals.", "Parallel spins gain 233 meV per Ni by a distortion that changes the crystal's symmetry, to which an opposed order led, and the comparison allows for that.", "In its magnetic order, a distortion shifts atoms by up to 0.03 Å, which is averaged out in the structure that is given.", "The list is from before parallel spins gained 233 meV per Ni, so its differences hold much of that gain, and aren't couplings of the spins.", "Without a U, the gap in r²SCAN of a compound with moments on an open d shell can be several times too narrow."]}}